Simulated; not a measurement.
{"formula": "BiAlSeCl4", "space_group": "I-4", "property": "lattice thermal conductivity", "of": {"temperature_K": 600}, "method": {"name": "the phonons' Boltzmann equation with three-phonon, four-phonon and isotope scattering, and wave-like tunnelling between branches, on forces from r²SCAN+rVV10", "program": "The DFT code, phono3py 4.13 and FourPhonon 1.3, with our own scripts for the force constants", "known_error": "In our tests near 300 K, some in PBEsol, crystals that were too anharmonic for this method or had imaginary modes came out at 0.3 to 4 times the measured value."}, "notes": ["An element's sites are numbered in the order in which the structure lists them.", "Wavevectors q are in the reciprocal axes of the conventional cell.", "The vibrations are calculated without spin–orbit coupling, which can shift them with such heavy atoms.", "The remaining notes are on the crystal's structure and ground state.", "Without spin–orbit coupling, the gap in r²SCAN+rVV10 of a compound of Pb, Bi or Po can be far wider than the real one, as it is in PbTe and Bi₂Te₃.", "With spin–orbit coupling a gap in r²SCAN+rVV10 is usually too narrow, so it needn't be nearer the real one than the gap without."], "caution": "Some of these results are doubtful; see the notes after them.", "values": {"conductivity_W_per_m_K": null}, "structure": {"cell": {"a": 11.931, "c": 11.15}, "sites": [["Bi", "8g", 0.061, 0.1589, 0.1206], ["Al", "8g", 0.0721, 0.3025, 0.4629], ["Se", "8g", 0.0561, 0.1483, 0.8679], ["Cl", "8g", 0.0519, 0.1359, 0.3873], ["Cl", "8g", 0.0848, 0.6326, 0.5191], ["Cl", "8g", 0.1073, 0.6515, 0.1818], ["Cl", "8g", 0.1822, 0.2999, 0.6158]], "relaxed_in": "r²SCAN+rVV10", "starting_structure": "a measured one from the Crystallography Open Database"}, "ground_state": {"method": "r²SCAN+rVV10", "program": "dft", "energy_above_hull_meV_per_atom": 5, "magnetic_order": "none"}, "notes_on_the_results": {"notes": ["The conductivity isn't settled, since at 600 K the calculated widths of its phonons are on average 20.1% of their frequencies, counting none as over 100%, and we trust this perturbation theory only up to 8%. Without four-phonon scattering, whose calculated rates are unsure once they are so high, the mean width would be 7.8%. The fitted force constants give no imaginary phonon.", "The solution itself came to 0.29 W/(m K), as a mean over directions. That and the figures below may be far off, and count as no values. In our tests, crystals that were too anharmonic mostly came out at 0.4 to 0.9 times their measured conductivities, but CuI at 4 times. The force constants were fitted to the forces in 70 randomly displaced supercells, with Born charges found by perturbation theory with r²SCAN.", "By direction, the solution came to 0.30 W/(m K) in the plane of a and b, and 0.28 along c.", "The heat capacity is 1.43 MJ/(m³ K). In displacements as large as classical thermal motion's, the cubic forces are 27% of the harmonic ones. The strongest bonds set that figure, which says little of a loosely held atom. Over all the modes, most of which carry little heat, the phonons' widths are on average 20.1% of their frequencies, and would be 7.8% without four-phonon scattering. Four-phonon collisions make 33% of the scattering of those that carry the heat.", "Half of the heat is carried by phonons below 16 cm⁻¹, and nine tenths below 33, in a spectrum that reaches 529 and whose widest gap runs from 210 to 343. Half is carried by free paths of over 6.9 nm, in modes that hold 0.24% of the heat capacity. Half is carried by phonons that are faster than 1.3 km/s, and half by those that live longer than 4.3 ps. These medians follow whichever modes still carry the heat, so more scattering can raise them.", "By frequency, in steps of 10 cm⁻¹ from zero, the shares of the heat are 16, 51, 21, 2, 1, 1, 1, 1 and 1%, with 5% above 90. By branch, counted from the lowest at each wavevector, the first 6 carry 31, 29, 29, 1, 1 and 1%, and the other 78 together 9%.", "These are the 8 modes with the largest shares of the heat on this mesh of 250 wavevectors, each with its number of equivalent wavevectors, its frequency, speed and lifetime, and their joint share: branch 3 at q = (1/5, 0, 0), ×4, 16 cm⁻¹, 2.7 km/s, 5.7 ps, 10.0%; branch 3 at q = (1/5, 0, 1/5), ×8, 21 cm⁻¹, 2.3 km/s, 3.6 ps, 8.2%; branch 3 at q = (0, 0, 1/5), ×2, 15 cm⁻¹, 2.4 km/s, 7.7 ps, 5.7%; branch 1 at q = (1/5, 0, 0), ×4, 6 cm⁻¹, 1.3 km/s, 12 ps, 5.4%; branch 1 at q = (1/5, 0, 1/5), ×8, 10 cm⁻¹, 1.3 km/s, 7.0 ps, 4.8%; branch 2 at q = (1/5, 0, 1/5), ×8, 12 cm⁻¹, 1.3 km/s, 6.0 ps, 4.7%; branch 2 at q = (1/5, 0, 0), ×4, 9 cm⁻¹, 1.4 km/s, 8.4 ps, 4.0%; branch 1 at q = (1/5, 1/5, 1/5), ×8, 14 cm⁻¹, 1.4 km/s, 4.9 ps, 3.5%. The modes nearest Γ also stand for the longer waves that the mesh misses, so their shares, and those of the lowest frequencies, depend on the mesh. The four-phonon rates are sampled at random, so the lifetime and share of a mode that is scattered mostly that way can be far off.", "It would be 13% higher without four-phonon scattering, the same with one isotope of each element, and the same by relaxation times. Tunnelling between modes gives 79% of it, or 0.23 W/(m K), which is left out of the shares of the heat above. Our own correction for the longest sound waves, which phono3py's mesh samples poorly, gives 5% of the conductivity. In grains of 100 nm, whose walls scatter every phonon, it is 0.29 W/(m K), or 100% as much. That includes 0.23 W/(m K) of tunnelling, which was calculated again with the walls' scattering added to the modes' widths. Of the heat in those grains, tunnelling aside, half is carried below 16 cm⁻¹ and nine tenths below 39, and the lowest three branches carry 87%. With tunnelling, the conductivity within such a grain is 0.29 W/(m K) along a, 0.29 along b and 0.28 along c. Tunnelling isn't calculated again for the mean values without four-phonon scattering and with one isotope of each element, but is held at 0.23 W/(m K).", "By the fitted force constants, the lowest optical mode at Γ is 32 cm⁻¹, with 80% of its kinetic energy on Cl (34% on Cl2 and 25% on Cl3) and 11% on Bi; and the lowest mode of the waves that double the cell, at q = (1/2, 1/2, 0), is 16 cm⁻¹, moving the atoms mostly along c, with 53% of its kinetic energy on Bi, 24% on Cl and 20% on Se. Under 40 cm⁻¹ the fit can be off by tens of cm⁻¹, and can hide a weak instability. A mode can be low because its atoms are heavy, so these shares needn't show which atom is held most loosely.", "At 600 K its phonons are strongly damped. Heat then also shifts their frequencies, which is left out, and can change the value by a third or more.", "Its harmonic spectrum, by frozen waves, leaves it unsettled whether any mode is imaginary."]}, "run_times": {"this_property": ["Drawing of randomly displaced supercells: 3 s on 4 vCPUs (AMD EPYC).", "r²SCAN+rVV10 single point, 74 runs: from 13 s (84 atoms, 2 k-points) to 81 s (140 atoms, 4 k-points) on 16 vCPUs, summing to 42 min.", "r²SCAN DFPT permittivity and Born charges with their ground state (28 atoms, 3×3×3 k-mesh, further k-points of its own for the field's response): 4 s on one H100 GPU.", "phono3py and FourPhonon, phonon Boltzmann transport with three-phonon scattering and randomly sampled four-phonon processes, after a fit of force constants to given forces (28 atoms, 250 three-phonon q-points): 8.7 min on 16 vCPUs (AMD EPYC).", "Together these used 14 vCPU-hours and 4 s of an H100."]}}